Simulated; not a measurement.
{"property": "how strain changes a point defect's energies", "host": "rock-salt TaC", "formula": "TaC", "defect": "Pt on a site of Ta", "symbol": "Pt_Ta", "method": "Plane-wave PAW DFT, in a supercell of 128 sites with 6×6×6 k-points, Methfessel–Paxton smearing of 0.2 eV and the defect's own symmetry, at 0 K and without vibrations, dispersion or spin–orbit coupling. It started on that site and was rattled and relaxed, and no other site was searched. PBEsol relaxed the atoms to 0.005 eV/Å without strain, and to 0.01 at each strain of the series. r²SCAN and RPBE each moved the atoms again, without strain. Each method has its own lattice and elastic constants, and its cutoff's middle is 390 eV in PBEsol, 570 eV in r²SCAN and 390 eV in RPBE. Each relaxed cell was searched for lower electronic states of that symmetry. A strained one starts from the unstrained structure and magnetic order, so another form may come lower under strain. Dipoles come from the stress less the perfect supercell's, averaged over the defect's own symmetry.", "known_error": "On about 4×4×4 k-points the main method (PBEsol, or RPBE in Fe, Co and Ni) missed 63 measured volumes of solutes and vacancies in elemental metals by just over 25% of their mean size on average, with every clear sign right, which narrowly fails a mark that was set beforehand. It was worst in iron and for both vacancies that were checked, whose contractions came out about twice the measured ones. No compound was checked. The series' departures from straight lines depend on the k-mesh, and are unsure.", "definitions": "Strain and stress are positive in tension. The conventional cell's a lies along x and its b in the plane of x and y, and tensors are listed as xx, yy, zz, yz, xz and xy. The elastic dipole is minus the formation energy's slope in the strain, with the atoms' chemical potentials fixed. The relaxation volume is that energy's slope in the pressure, where 1 Å³ is 6.24 meV/GPa. It's the crystal's change of volume at a fixed number of sites. An atom's listed neighbours are only its nearest, and may leave out bonds that are over about a tenth longer. Under biaxial strain the crystal is a film on the named plane with a free face, and under uniaxial stress a bar along the named direction with free sides, both by linear elasticity.", "notes": [], "host_crystal": {"space_group": "Fm-3m", "a_b_c_Å": {"PBEsol": [4.439, 4.439, 4.439], "r²SCAN": [4.462, 4.462, 4.462], "RPBE": [4.495, 4.495, 4.495]}, "volume_per_atom_Å3": {"PBEsol": 10.93, "r²SCAN": 11.1, "RPBE": 11.36}, "bulk_modulus_GPa": {"PBEsol": 341, "r²SCAN": 336, "RPBE": 310}, "elastic_constants_in_PBEsol_GPa": {"C11": 774, "C12": 125, "C44": 185}}, "structure_in_PBEsol": {"point_group_within_0.04_Å": "m-3m", "in_words": "One Pt has 6 C at 2.23 Å, and lies on a site of Ta, which in the perfect crystal has 6 neighbours at a mean 2.22 Å.", "nearest_atoms_Å": ["Pt 0.00 0.00 0.00", "C 2.23 0.00 0.00", "C 0.00 0.00 -2.23", "C 0.00 0.00 2.23", "C 0.00 -2.23 0.00", "C 0.00 2.23 0.00", "C -2.23 0.00 0.00"]}, "Bader_charges_and_volumes_in_PBEsol": "Pt +0.38 e and 14.0 Å³; the perfect host's C -1.86 e and 10.9 Å³; the perfect host's Ta +1.86 e and 10.9 Å³", "elastic_dipole_eV": {"PBEsol": [1.8, 1.8, 1.8, 0.0, 0.0, 0.0], "r²SCAN": [2.5, 2.5, 2.5, 0.0, 0.0, 0.0], "RPBE": [2.6, 2.6, 2.6, 0.0, 0.0, 0.0]}, "relaxation_volume_Å3": {"PBEsol": 0.8, "r²SCAN": 1.2, "RPBE": 1.3}, "slopes_of_the_formation_energy": {"meV_per_%_of_biaxial_strain": {"(0 0 1)": {"PBEsol": -30, "r²SCAN": -41, "RPBE": -42}}, "meV_per_%_of_strain_under_uniaxial_stress": {"[1 0 0]": {"PBEsol": -13, "r²SCAN": -17, "RPBE": -18}}}, "agreement_of_the_methods": "Each of the defect's volumes and slopes has 3 methods. Of the 3 that aren't close to zero, they agree on every sign, and their range is a median 29% of the largest size.", "series_in_PBEsol": {"hydrostatic_pressure": {"volume_change_%": [-1.5, 0.0, 1.5], "pressure_GPa": [5.29, 0.0, -4.95], "defect": {"change_in_formation_energy_meV": [25, 0, -28], "mean_distance_from_Pt_to_its_6_nearest_C_Å": [2.213, 2.227, 2.24]}}, "biaxial_strain_on_(0 0 1)": {"strain_%": [-2.0, -1.0, 0.0, 1.0, 2.0], "stress_GPa": [-19.39, -9.12, 0.0, 8.07, 15.18], "volume_change_per_unit_strain": 1.68, "defect": {"change_in_formation_energy_meV": [-15, 13, 0, -44, -118], "mean_distance_from_Pt_to_its_6_nearest_C_Å": [2.206, 2.214, 2.227, 2.243, 2.262]}}, "uniaxial_stress_along_[1 0 0]": {"strain_%": [-1.0, 0.0, 1.0], "stress_GPa": [-7.78, 0.0, 7.0], "volume_change_per_unit_strain": 0.72, "defect": {"change_in_formation_energy_meV": [4, 0, -25], "mean_distance_from_Pt_to_its_6_nearest_C_Å": [2.221, 2.227, 2.235]}}}, "run_times": ["PBEsol relaxation, in the DFT code (128 atoms): 56 s on 32 vCPUs (Intel Xeon).", "PBEsol relaxation and search for lower states of the perfect supercell, in the DFT code (128 atoms): 142 s on 32 vCPUs (Intel Xeon).", "PBEsol relaxation and search for lower states, in the DFT code (128 atoms): 478 s on 32 vCPUs (AMD EPYC).", "PBEsol relaxations and searches for lower states under strain of the perfect supercell, in the DFT code, 3 runs (128 atoms): 517 to 1,836 s each on 32 vCPUs (AMD EPYC, Intel Xeon).", "PBEsol relaxations and searches for lower states under strain, in the DFT code, 3 runs (128 atoms): 1,358 to 5,546 s each on 32 vCPUs (Intel Xeon).", "r²SCAN relaxation and search for lower states of the perfect supercell, in the DFT code (128 atoms): 641 s on 32 vCPUs (Intel Xeon).", "r²SCAN relaxation and search for lower states, in the DFT code (128 atoms): 2,642 s on 32 vCPUs (Intel Xeon).", "RPBE relaxation and search for lower states of the perfect supercell, in the DFT code (128 atoms): 167 s on 32 vCPUs (Intel Xeon).", "RPBE relaxation and search for lower states, in the DFT code (128 atoms): 663 s on 32 vCPUs (Intel Xeon)."]}